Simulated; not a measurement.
{"formula": "Ti2AgN", "space_group": "Cmcm", "property": "plasma frequency and Fermi velocity", "method": {"name": "r²SCAN", "program": "The DFT code and BoltzTraP2 26.3.1", "known_error": "In our tests on 28 metals, its plasma frequencies missed the measured ones by 13% in the median and were mostly too high, most of all in the magnets Fe and FeSn, at 1.7 and 2.6 times the measured."}, "notes": ["BoltzTraP2 interpolated the bands from 797 irreducible k-points. The sums over the Fermi surface are at 300 K, without spin–orbit coupling. The plasma frequency is Drude's, unscreened. All electrons are taken to have one mean free path λ, which isn't calculated. Correlations that make electrons heavier are left out."], "structure": {"cell": {"a": 2.996, "b": 16.883, "c": 4.25}, "sites": [["Ti", "4c", 0, 0.1189, 0.25], ["Ti", "4c", 0, 0.2856, 0.25], ["Ag", "4c", 0, 0.4527, 0.25], ["N", "4c", 0, 0.7007, 0.25]], "relaxed_in": "r²SCAN", "starting_structure": "a calculated one from the Open Quantum Materials Database"}, "values": {"plasma_frequency_eV": 2.67, "rms_fermi_velocity_1e5_m_per_s": 2.96, "resistivity_times_mean_free_path_1e-16_ohm_m2": 22.2, "lowest_plasma_frequency_eV": 1.85, "highest_plasma_frequency_eV": 3.29, "resistivity_times_mean_free_path_along_best_axis_1e-16_ohm_m2": 14.9, "resistivity_times_mean_free_path_along_worst_axis_1e-16_ohm_m2": 43.6}, "ground_state": {"method": "r²SCAN", "program": "dft", "energy_above_hull_meV_per_atom": 65, "magnetic_order": "none"}, "notes_on_the_results": {"notes": ["The plasma frequency is 3.29 eV along c, 2.67 along a and 1.85 along b, with a root mean square of 2.67. On their own k-mesh, these sums have 0.42 states per eV and atom at the Fermi level.", "The resistivity times λ is 14.9 × 10⁻¹⁶ Ω m² along c, 22.3 along a and 43.6 along b, with a harmonic mean of 22.2."]}, "run_times": {"this_property": ["r²SCAN single point with band energies (8 atoms, 450 k-points, bands at 125 k-points): 24 s on 4 vCPUs (Intel Xeon).", "r²SCAN single point with band energies, 4 runs (8 atoms, 450 k-points): from 6 s (bands at 330 k-points) to 27 s (bands at 797 k-points) on 16 vCPUs, summing to 48 s.", "BoltzTraP2, band interpolation and Boltzmann transport, 3 runs (8 atoms, 5 bands): from 3 s (125 irreducible k-points) to 5 s (797 irreducible k-points) on 4 vCPUs (AMD EPYC), summing to 11 s.", "Together these used 15 vCPU-minutes."]}}